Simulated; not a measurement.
{"formula": "NaVOF4", "space_group": "P2_1/c", "property": "refractive index and optical absorption", "method": {"name": "r²SCAN by independent particles, moved to HSE06's gap, without excitons, local fields, phonons or spin–orbit coupling", "program": "dft", "known_error": "In our tests on 54 crystals with direct gaps over 1.2 eV, it missed the refractive index measured below the gap by 3% on average, while Abbe numbers were about a quarter too high, and absorption near the edge was often only half the measured."}, "notes": ["The onsets share the error of HSE06's gap. In our tests on 35 oxides of early transition metals to which it gave over 4 eV, HSE06's gap was always wider than the measured one, mostly an edge of absorption, by 1.0 eV on average.", "Coordinates of k are in the reciprocal axes of the conventional cell.", "The remaining notes are on the crystal's structure and ground state.", "In a chromate or an alkali metal's vanadate, the gap in r²SCAN can be too wide, as four were by 15 to 23% in our tests."], "structure": {"cell": {"a": 5.612, "b": 5.009, "c": 13.407, "beta": 101.17}, "sites": [["Na", "4e", 0.1668, 0.1358, 0.3722], ["V", "4e", 0.3279, 0.1269, 0.144], ["O", "4e", 0.1656, 0.6104, 0.5938], ["F", "4e", 0.1073, 0.1869, 0.7007], ["F", "4e", 0.289, 0.1318, 0.5433], ["F", "4e", 0.3795, 0.5434, 0.3814], ["F", "4e", 0.432, -0.0059, 0.2746]], "relaxed_in": "r²SCAN", "starting_structure": "a guess, made by putting other elements into another crystal's structure, and relaxing or resizing it with learned potentials"}, "values": {"refractive_index_at_long_wavelengths": 1.63, "electronic_permittivity": 2.66, "refractive_index_at_589_nm": 1.66, "refractive_index_at_589_nm_by_polarisation": {"at 19° from c": 1.6, "at 30° from a": 1.68, "along b": 1.7}, "birefringence_at_long_wavelengths": 0.094, "birefringence_at_589_nm": 0.101, "abbe_number": 34, "onset_of_direct_absorption_at_1_per_μm_eV": 5.45, "onset_above_band_gap_eV": 0.08, "onset_of_direct_absorption_at_10_per_μm_eV": 6.23, "direct_absorption_at_589_nm_per_μm": 0, "efficiency_of_an_ideal_solar_cell_0.5_μm_thick_by_direct_absorption_percent": 0.0}, "ground_state": {"method": "r²SCAN", "program": "dft", "energy_above_hull_meV_per_atom": 0, "magnetic_order": "none"}, "notes_on_the_results": {"notes": ["Every transition is moved up by 1.61 eV, which makes the least direct gap 5.40 eV, as in HSE06. The band gap in HSE06 is 5.37 eV, and without phonons nothing is absorbed between the two.", "The transition across r²SCAN's least direct gap, at a point near k = (0.41, 0, 0.15), is weak: its Kane energy 2|p|²/m is 0.01 eV, as a mean over polarisations. That is summed over the 4 transitions within about 0.03 eV of the lowest. The first transition at that point whose mean Kane energy is 1 eV or more lies 1.31 eV higher.", "The polarisations' onsets lie close together: their spread, from where one reaches 1 per μm to where all do, is 0.06 eV.", "Up to 12 eV, the mean ε₂, smoothed by 0.1 eV, has 5 peaks, of which the lowest in energy and the most prominent are 0.38 at 5.7 eV, 6.5 at 6.7 eV, 3.2 at 9.3 eV and 5.6 at 10.0 eV."]}, "run_times": {"this_property": ["HSE06 single point with band energies (28 atoms, 18 k-points, bands at 10 k-points): 37 s on 16 vCPUs (Intel Xeon).", "r²SCAN single point with independent-particle optics (28 atoms, 50 k-points, 213 bands, k·p interpolation between the k-points): 3.4 min on 4 vCPUs (Intel Xeon).", "r²SCAN single point with independent-particle optics (28 atoms, 50 k-points, 1 k-point for the optics, 68 empty bands): 17 s on 16 vCPUs (Intel Xeon).", "Together these used 28 vCPU-minutes."]}}